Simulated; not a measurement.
{"formula": "LaBiCu2O2S2", "space_group": "P4mm", "property": "point defect", "of": {"defect": "Zr on La's site"}, "method": {"name": "DD-RSH-CAM supercell at one k-point, with the atoms held where r²SCAN left them after a search in PBEsol, and corrected for its size", "program": "VASP 6.6.1, with our DFT code for the band gap and the permittivities, and pydefect 0.10.1 for the correction", "known_error": "Seventeen donors' levels were 0.19 eV from measured ones on average, but the six deeper than 0.1 eV were 0.4 off and the worst 1.7."}, "notes": ["Charges from +1 to −1 were calculated, in a supercell of 64 atoms whose images lie 11.1 Å apart. There, at one mean-value k-point, away from Γ, VASP relaxed eight defect structures with PBEsol, and then, with r²SCAN, the best at each charge that the defect held. A relaxation stops, often at its first step in the second functional, once it is predicted to gain under 4 meV more in the first or 8 meV in the second, and that gain is counted. One that runs out of steps may have up to 50 meV left. The size correction (after Kumagai and Oba) uses a static permittivity of 22 to 44 by axis.", "Only the nearest neighbours are listed, so longer bonds may be left out.", "A shallow level's depth isn't the hybrid's own, since the model takes its mass and permittivity from the study in r²SCAN.", "The remaining notes are on the crystal's structure and ground state.", "r²SCAN binds monovalent Cu in oxides too weakly against divalent Cu and the metal, by about 0.1 eV for each Cu atom in our test against measurement. So it makes Cu₂O unstable against CuO and Cu, though the real one is stable.", "The ground state's two gaps alone don't show whether spin–orbit coupling has inverted the bands.", "r²SCAN puts Cu's and Ag's filled d levels too high, so such a compound's gap is typically 0.6 to 1.1 eV too narrow, and can close.", "With spin–orbit coupling a gap in r²SCAN is usually too narrow, unless the bands are inverted, so it needn't be nearer the real one than the gap without."], "caution": "Some of these results are doubtful; see the notes after them.", "structure": {"cell": {"a": 3.924, "c": 8.579}, "sites": [["La", "1a", 0, 0, 0], ["Bi", "1b", 0.5, 0.5, 0.2965], ["Cu", "2c", 0.5, 0, 0.6567], ["O", "2c", 0.5, 0, 0.1614], ["S", "1a", 0, 0, 0.5071], ["S", "1b", 0.5, 0.5, 0.8286]], "relaxed_in": "r²SCAN", "starting_structure": "a calculated one from the Open Quantum Materials Database"}, "values": {"host_band_gap_eV": 1.76, "stable_charges": [1, 0], "transition_levels": [{"charges": "+1/0", "above_valence_band_eV": 1.76, "below_conduction_band_eV": 0.0, "kind": "shallow donor"}]}, "ground_state": {"method": "r²SCAN", "program": "our DFT code", "energy_above_hull_meV_per_atom": 2, "magnetic_order": "none"}, "notes_on_the_results": {"notes": ["VASP then ran DD-RSH-CAM on two of the defect's structures and on the perfect cell, with the atoms held. Those are the states that were stable in r²SCAN or might become so, with any other spin that lay lowest in PBEsol but that neither of the two could hold, and the hybrid hasn't tested any other charge. The valence-band top is the perfect cell's highest level, moved by r²SCAN's step from its k-point to the true top, and the gap of 1.8 eV is DD-RSH-CAM's by our DFT code. These values leave out spin–orbit coupling, which narrows the ground state's gap by 0.22 eV. DD-RSH-CAM's share of exact exchange falls from 100% at short range to 12% at long range, which is the inverse of the crystal's electronic permittivity, and is half way between at 0.4 Å. In our tests DD-RSH-CAM gives Cu₂O its measured gap, but makes those of CuCl, CuBr and CuI 0.5 to 0.8 eV too wide.", "As the Fermi level rises through the gap, the defect's charge goes from +1 to 0. (+1/0) is shallow: no deeper state of its electron was found, and a hydrogen-like model with a calculated band mass of 0.3 free-electron masses binds it by under 0.01 eV. No negative state was found to be stable in the gap.", "Counting from the valence-band top, the study from r²SCAN's energies, in HSE06's gap of 1.4 eV, has (+1/0) shallow, under 0.01 eV from the conduction-band bottom by a hydrogen-like model.", "At a charge of +1, it has 4 O at 2.05 Å and 4 S at 3.25 to 3.32 Å, where La had 4 O at 2.40 Å and 4 S at 3.14 Å, and lies 0.4 Å off the site.", "In DD-RSH-CAM some of the charge is in a band at a charge of 0, so that state is left out.", "Where Zr has a partly filled d or f shell, its levels are less sure, since its structures and spins come from semilocal functionals, and a hybrid too can misplace such a shell. At a charge of −1 the extra electrons spread widely from each of the search's usual starting structures that settled in PBEsol, whose conduction band lies too low. So two distorted starting structures were relaxed again at a k-point where that band lies 0.79 eV higher. The lowest structure that kept those electrons localised was relaxed in r²SCAN at the usual k-point, and kept them there too.", "These further numbers aren't settled. A state at a charge of 0 isn't counted, since some of the charge is in a band. If it is counted, then by DD-RSH-CAM's own states, at +1 and 0, (+1/0) lies 0.31 eV inside the conduction band. The energy of so spread an electron depends on the cell. At its one k-point, the perfect crystal's lowest empty level lies 0.61 eV above the conduction-band bottom, and the electron gains up to 0.21 eV by exchange with itself."]}, "run_times": {"this_property": ["Our DFT code, r²SCAN DFPT permittivity and Born charges with their ground state (8 atoms, 294 k-points, further k-points of its own for the field's response): 25 s on 16 vCPUs (AMD EPYC).", "Our DFT code, RPA@r²SCAN dielectric matrix at one q-point with its ground state (8 atoms, 4 k-points, 1,186 empty bands, 150 eV screening cutoff): 28 s on 16 vCPUs (Intel Xeon).", "Our DFT code, DD-RSH-CAM single point (8 atoms, 128 k-points): 57 s on 16 vCPUs (Intel Xeon).", "Our DFT code, r²SCAN single point, 2 runs (8 atoms): 11 s (64 k-points) and 16 s (294 k-points) on 4 vCPUs (Intel Xeon).", "Our DFT code, HSE06 single point (8 atoms, 128 k-points): 41 s on 16 vCPUs (Intel Xeon).", "Our DFT code, r²SCAN single point with band energies (8 atoms, 128 k-points, bands at 4 k-points): 11 s on 4 vCPUs (Intel Xeon).", "Our DFT code, r²SCAN DFPT Γ-point phonons, permittivity and Born charges with their ground state (8 atoms, 294 k-points, further k-points of its own for the field's response): 53 s on 16 vCPUs (AMD EPYC).", "pydefect, finite-size charge corrections, 10 runs: 2 to 3 s each on 4 vCPUs, summing to 23 s.", "Its runs, timed or not, include those on the perfect crystal, and the semilocal search for the defect's structures."]}}